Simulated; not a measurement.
{"formula": "Cd2Sn2AsP3", "space_group": "C2", "property": "refractive index and optical absorption", "method": {"name": "r²SCAN+rVV10 by independent particles, moved to HSE06's gap, without excitons, local fields, phonons or spin–orbit coupling", "program": "dft", "known_error": "In our tests on 54 crystals with direct gaps over 1.2 eV, it missed the refractive index measured below the gap by 3% on average, while Abbe numbers were about a quarter too high, and absorption near the edge was often only half the measured."}, "caution": "Some of these results are doubtful; see the notes after them.", "structure": {"cell": {"a": 13.078, "b": 5.941, "c": 5.977, "beta": 116.98}, "sites": [["Cd", "4c", 0.1296, 0, 0.87], ["Sn", "4c", 0.1257, 0.5111, 0.3787], ["As", "2a", 0, 0.2562, 0], ["P", "2b", 0, 0.7509, 0.5], ["P", "4c", 0.2504, 0.2594, 0.7409]], "relaxed_in": "r²SCAN+rVV10", "starting_structure": "a calculated one from the Open Quantum Materials Database"}, "values": {"refractive_index_at_long_wavelengths": 3.26, "electronic_permittivity": 10.6, "refractive_index_at_589_nm": 3.87, "refractive_index_at_589_nm_by_polarisation": {"perpendicular to the ab plane": 3.84, "along b": 3.86, "along a": 3.91}, "birefringence_at_long_wavelengths": 0.03, "birefringence_at_589_nm": 0.069, "abbe_number": null, "onset_of_direct_absorption_at_1_per_μm_eV": 1.1, "onset_above_band_gap_eV": 0.13, "onset_of_direct_absorption_at_10_per_μm_eV": 2.17, "direct_absorption_at_589_nm_per_μm": 8.8, "efficiency_of_an_ideal_solar_cell_0.5_μm_thick_by_direct_absorption_percent": 27.6}, "ground_state": {"method": "r²SCAN+rVV10", "program": "dft", "energy_above_hull_meV_per_atom": 2, "magnetic_order": "none"}, "notes_on_the_results": {"notes": ["Every transition is moved up by 0.37 eV, which makes the least direct gap 0.97 eV, as in HSE06. That is also its band gap.", "The transition across r²SCAN+rVV10's least direct gap, at Γ, is allowed: its Kane energy 2|p|²/m is 4.0 eV, as a mean over polarisations. Another strong transition lies only 0.12 eV higher, and isn't counted.", "Some polarisation reaches 1 per μm at 1.01 eV, and at 1.14 eV all of them do, a spread of 0.13 eV.", "Up to 8 eV, the mean ε₂, smoothed, has peaks of 11 at 2.7 eV and 15 at 4.8 eV.", "Light of 589 nm lies above the direct gap, so the index there is the real part of a complex one, which we haven't tested and which can change fast with the wavelength. The mean index rises by 0.3524 from 656 to 486 nm, for an Abbe number of 8.2, which doesn't count, since the crystal absorbs at or near those wavelengths.", "Sunlight (AM1.5G) offers 50.0 mA/cm² above the band gap of 0.97 eV, of which a film 500 nm thick on a mirror, with no reflection at its front, absorbs 44.3. With only the radiative loss of a perfect absorber with that gap, a film's efficiency would be 27.6%.", "The onsets share the error of HSE06's gap. In our tests on 27 semiconductors to which it gave under 1 eV, HSE06 missed the measured gap by 0.2 eV on average.", "The remaining notes are on the crystal's structure and ground state.", "At its size, the gap in r²SCAN+rVV10 is typically 20 to 40% too narrow, by our tests, and can be under half the real one."]}, "run_times": {"this_property": ["HSE06 single point (8 atoms, 75 k-points): 64 s on 16 vCPUs (Intel Xeon).", "r²SCAN+rVV10 single point with independent-particle optics, 2 runs (8 atoms, 147 k-points): 62 s (1 k-point for the optics, 13 empty bands) and 26 min (38 empty bands) on 4 vCPUs (Intel Xeon).", "Together these used 2.1 vCPU-hours."]}}